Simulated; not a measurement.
{"formula": "SrBi2Te4", "space_group": "R-3m", "property": "orbital make-up of the electronic states", "method": {"name": "r²SCAN+rVV10, with Löwdin's projections of the states", "program": "our DFT code", "known_error": "In our tests on 61 crystals, our DFT code and VASP agreed within 0.05 eV on a centre and 1 point on a share nine times in ten, but another choice of orbitals often changes a share by 10 to 60% of itself, and typically moves a centre by 0.1 eV, or by 0.3 for an early metal's d and 0.7 for a metal's p."}, "notes": ["Our DFT code projects the states on free atoms' orbitals, made orthogonal by Löwdin's method, and our own script averages over energy, so counts and shares are approximate.", "A shell's centre is the mean energy of the middle 80% of its filled states, over all its element's atoms, and its marks are the means around their 10% and 90% points. Its count includes its share of the bonds, so a formally empty shell has one too.", "Energies are from the valence-band top, and states are counted down to −17 eV. A shell may have gaps between its marks, so its centre is a mean and needn't be a level. Weight in a distant band can pull a mark far out, and the centre too.", "The shares of the highest filled and the lowest empty state are means over any states that are degenerate with them. Those within 0.3 eV can differ, since a flatter band nearby can outweigh that state.", "The rest of the states lies in shells that aren't named, such as most elements' outer s, or in no orbital, as between the atoms. Most metals' empty p shells aren't projected on, so their neighbours' counts and shares take in part of that weight.", "The empty d shell of Sr is projected on for the shares, and not for the counts.", "The d shell of Sr is wide enough to take in part of the neighbours' states, so its weight in the filled states can be too high.", "These states are calculated without spin–orbit coupling, which would split Bi 6p and Te 5p, and could mix or swap the make-up of the band edges.", "The remaining notes are on the crystal's structure and ground state.", "Without spin–orbit coupling, the gap in r²SCAN+rVV10 of a compound of Pb, Bi or Po can be far wider than the real one, as it is in PbTe and Bi₂Te₃.", "With spin–orbit coupling a gap in r²SCAN+rVV10 is usually too narrow, so it needn't be nearer the real one than the gap without."], "structure": {"cell": {"a": 4.482, "c": 43.178}, "sites": [["Sr", "3a", 0, 0, 0], ["Bi", "6c", 0, 0, 0.4273], ["Te", "6c", 0, 0, 0.1322], ["Te", "6c", 0, 0, 0.2864]], "relaxed_in": "r²SCAN+rVV10", "starting_structure": "a calculated one, made by putting other elements into a structure from the Materials Project or the Crystallography Open Database and relaxing it with the learned potential PET-OMat"}, "values": {"filled_shells": {"Bi 6s": {"electrons_per_atom": 2.0, "centre_eV": -10.78, "lower_mark_eV": -12.7, "upper_mark_eV": -4.7}, "Bi 6p": {"electrons_per_atom": 2.5, "centre_eV": null, "lower_mark_eV": null, "upper_mark_eV": -1.7}, "Te 5s": {"electrons_per_atom": 1.9, "centre_eV": -10.55, "lower_mark_eV": -12.1, "upper_mark_eV": -8.2}, "Te 5p": {"electrons_per_atom": 4.6, "centre_eV": -2.06, "lower_mark_eV": -4.0, "upper_mark_eV": -0.8}}, "shares_within_0.3_eV_of_the_valence_band_top_percent": {"Te 5p": 79, "Bi 6p": 8, "Bi 6s": 7, "Te 5s": 2, "Sr 4d": 2, "the rest": 2}, "shares_within_0.3_eV_of_the_conduction_band_bottom_percent": {"Bi 6p": 63, "Te 5p": 15, "Te 5s": 13, "Sr 4d": 4, "the rest": 6}, "shares_of_the_highest_filled_state_percent": {"Te 5p": 81, "Bi 6s": 8, "Bi 6p": 6, "Te 5s": 3, "the rest": 3}, "shares_of_the_lowest_empty_state_percent": {"Bi 6p": 67, "Te 5s": 20, "Te 5p": 4, "the rest": 8}}, "ground_state": {"method": "r²SCAN+rVV10", "program": "our DFT code", "energy_above_hull_meV_per_atom": 39, "magnetic_order": "none"}, "notes_on_the_results": {"notes": ["Part of Bi 6p lies far down, among the s bands, which pull its lower mark down to −8.7 eV, and can pull its centre too, which comes out at −3.51 eV, so neither is given as a value."]}, "run_times": {"this_property": ["Our DFT code, r²SCAN+rVV10 single point with density of states, 2 runs (7 atoms, 8×8×8 k-mesh, 14×14×14 k-mesh for the density of states): 29 to 38 s each on 16 vCPUs (AMD EPYC).", "Of these, the runs added for the analysis of the shells (methods run: r²SCAN+rVV10) used 10 vCPU-minutes.", "Of these, the runs added for the analysis of the band edges (methods run: r²SCAN+rVV10) used 7.7 vCPU-minutes.", "A calculation may also rest on runs that weren't added for it."]}}